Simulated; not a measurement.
{"formula": "RbAcTiO4", "space_group": "P2_1/m", "property": "refractive index and optical absorption", "method": {"name": "r²SCAN by independent particles, moved to HSE06's gap, without excitons, local fields, phonons or spin–orbit coupling", "program": "dft", "known_error": "In our tests on 54 crystals with direct gaps over 1.2 eV, it missed the refractive index measured below the gap by 3% on average, while Abbe numbers were about a quarter too high, and absorption near the edge was often only half the measured."}, "notes": ["The onsets share the error of HSE06's gap. In our tests on 35 oxides of early transition metals to which it gave over 4 eV, HSE06's gap was always wider than the measured one, mostly an edge of absorption, by 1.0 eV on average.", "The remaining notes are on the crystal's structure and ground state.", "In a wide-gap oxide of Ti, V, Nb, Ta, Mo or W, the gap in r²SCAN is typically 0 to 15% below the measured edge of absorption, by our tests."], "values": {"refractive_index_at_long_wavelengths": 1.72, "electronic_permittivity": 2.95, "refractive_index_at_589_nm": 1.75, "refractive_index_at_589_nm_by_polarisation": {"along b": 1.71, "along c": 1.72, "perpendicular to the bc plane": 1.8}, "birefringence_at_long_wavelengths": 0.082, "birefringence_at_589_nm": 0.089, "abbe_number": 37, "onset_of_direct_absorption_at_1_per_μm_eV": 5.69, "onset_above_band_gap_eV": 0.61, "onset_of_direct_absorption_at_10_per_μm_eV": 6.09, "direct_absorption_at_589_nm_per_μm": 0, "efficiency_of_an_ideal_solar_cell_0.5_μm_thick_by_direct_absorption_percent": 0.0}, "structure": {"cell": {"a": 6.469, "b": 6.037, "c": 8.065, "beta": 94.75}, "sites": [["Rb", "2e", 0.1247, 0.25, 0.3773], ["Ac", "2e", 0.2959, 0.25, 0.9303], ["Ti", "2e", 0.7915, 0.25, 0.8477], ["O", "2e", 0.9328, 0.25, 0.0477], ["O", "2e", 0.9972, 0.25, 0.7068], ["O", "4f", 0.3899, 0.5169, 0.1587]], "relaxed_in": "r²SCAN", "starting_structure": "a calculated one from the Alexandria database"}, "ground_state": {"method": "r²SCAN", "program": "dft", "energy_above_hull_meV_per_atom": 96, "magnetic_order": "none"}, "notes_on_the_results": {"notes": ["Every transition is moved up by 0.81 eV, which makes the least direct gap 5.13 eV, as in HSE06. The band gap in HSE06 is 5.08 eV, and without phonons nothing is absorbed between the two.", "The transition across r²SCAN's least direct gap, at Γ, is weak: its Kane energy 2|p|²/m is 0.25 eV, as a mean over polarisations. The first transition at that point whose mean Kane energy is 1 eV or more lies 1.39 eV higher.", "Direct absorption that is under 1 per μm, but can still matter in a thick piece, begins at the least direct gap of 5.13 eV.", "Some polarisation reaches 1 per μm at 5.20 eV, and at 5.75 eV all of them do, a spread of 0.55 eV. The first polarisation lies along b and the last at 34° from a, 90° apart. In between, the strongest absorption falls back to 0.95 per μm, at 5.59 eV.", "Up to 12 eV, the mean ε₂, smoothed by 0.1 eV, has a peak of 4.3 at 8.2 eV."]}, "run_times": {"this_property": ["HSE06 single point with band energies (14 atoms, 3×3×3 k-mesh, bands at 8 k-points): 19 s on 16 vCPUs (Intel Xeon).", "r²SCAN single point with independent-particle optics, 2 runs (14 atoms, 60 k-points): 42 s (1 k-point for the optics, 65 empty bands) and 9.4 min (93 empty bands, k·p interpolation between the k-points) on 4 vCPUs (Intel Xeon).", "Together these used 46 vCPU-minutes."]}}